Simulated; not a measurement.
{"formula": "NaNbN2", "space_group": "R-3m", "property": "quasiparticle band gap", "method": {"name": "G₀W₀ from r²SCAN, without phonons or spin–orbit coupling, but for the values that name the coupling", "program": "dft", "known_error": "In our tests on nine chalcogenides, nitrides and silicides of early transition metals, G₀W₀ from r²SCAN missed the measured gap by 0.15 eV on average, and was usually too wide."}, "notes": ["For the gap with spin–orbit coupling, each band edge is moved as the coupling moves it in r²SCAN.", "The DFT code gives the quasiparticle levels, and our own scripts extrapolate them in plane waves and k-points and interpolate them onto a denser mesh of k-points.", "Coordinates of k are in the reciprocal axes of the conventional cell.", "The remaining notes are on the crystal's structure and ground state.", "A real form can lie above another if it is made at high pressure or temperature. DFT can also misrank two forms, as r²SCAN puts rutile above anatase, and hcp Co above bcc."], "structure": {"cell": {"a": 3.126, "c": 16.883}, "sites": [["Na", "3a", 0, 0, 0], ["Nb", "3b", 0, 0, 0.5], ["N", "6c", 0, 0, 0.2312]], "relaxed_in": "r²SCAN", "starting_structure": "a calculated one from the Materials Project"}, "values": {"band_gap_eV": 1.81, "gap_type": "indirect", "valence_top_at": "Γ", "conduction_bottom_at": "zone-boundary point k = (0, 0.5, 1)", "least_direct_gap_eV": 2.07, "least_direct_gap_at": "Γ", "numerical_error_eV": 0.06, "quasiparticle_weight_at_valence_top": 0.74, "quasiparticle_weight_at_conduction_bottom": 0.76, "gap_between_the_same_states_in_r²SCAN_eV": 1.32, "gap_between_the_same_states_with_bare_exchange_eV": 8.2, "band_gap_with_spin_orbit_eV": 1.78, "least_direct_gap_with_spin_orbit_eV": 2.05}, "ground_state": {"method": "r²SCAN", "program": "dft", "energy_above_hull_meV_per_atom": 12, "band_gap_eV": 1.32, "magnetic_order": "none"}, "notes_on_the_results": {"notes": ["On 432 k-points, with the screening and the empty bands cut off at 100 eV, G₀W₀'s gap is an unconverged 1.61 eV. Extrapolating the mesh, from 256 and 432 points, changes that by 0.00 eV. Extrapolating the basis, by runs with harder PAW files and cutoffs of up to 600 eV on a coarser mesh, changes it by +0.20 eV. The numerical error is about ±0.06 eV, mostly from the basis.", "The remaining notes are on the crystal's structure and ground state.", "The crystal lies 12 meV per atom above another structure of this formula, one from our own calculations in space group P2/c."]}, "run_times": {"this_property": ["G₀W₀@r²SCAN quasiparticle energies with their ground state, 4 runs (4 atoms): from 3 s (16 k-points, 124 bands, 100 eV screening cutoff) to 10 s (16 k-points, 881 bands, 400 eV screening cutoff) on 4 vCPUs (AMD EPYC), summing to 27 s.", "G₀W₀@r²SCAN quasiparticle energies with their ground state, 2 runs (4 atoms): 8 s (16 k-points, 1,606 bands, 600 eV screening cutoff) and 18 s (432 k-points, 124 bands, 100 eV screening cutoff) on 16 vCPUs (AMD EPYC).", "r²SCAN single point with band energies (4 atoms, 256 k-points, bands at 76 k-points): 4 s on 4 vCPUs (Intel Xeon 6975P-C).", "r²SCAN+SOC single point with band energies (4 atoms, 256 k-points, with a search for the band edges over many further k-points): 6 s on 4 vCPUs (Intel Xeon).", "Together these used 9.4 vCPU-minutes."]}}